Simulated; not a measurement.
{"formula": "K3ScF6", "space_group": "P2_1/c", "property": "spin–orbit splittings at the band edges", "method": {"name": "r²SCAN with spin–orbit coupling", "program": "our DFT code", "known_error": "In our tests on 11 semiconductors with no atom heavier than tellurium, r²SCAN's split-off energies were typically 5% under the measured ones (in Carrier and Wei, arXiv:cond-mat/0403409), while its gaps are usually too narrow, and its spin splittings have had only one test against measurement (Sakano et al., arXiv:1205.3005)."}, "notes": ["The bands, and so the gap, were made self-consistent with spin–orbit coupling, with no atom moved.", "The crystal has an inversion, which with time reversal keeps every level twofold, so no band's spins are split.", "Coordinates of k are in the reciprocal axes of the conventional cell.", "The remaining notes are on the crystal's structure and ground state.", "The gap of a halide in r²SCAN is typically 25 to 35% too narrow, by our tests."], "structure": {"cell": {"a": 6.138, "b": 6.397, "c": 10.634, "beta": 124.73}, "sites": [["K", "2a", 0, 0, 0], ["K", "4e", 0.2294, 0.0533, 0.7464], ["Sc", "2d", 0.5, 0, 0.5], ["F", "4e", 0.1894, 0.1746, 0.4552], ["F", "4e", 0.2676, 0.7415, 0.4339], ["F", "4e", 0.3877, 0.0494, 0.2832]], "relaxed_in": "r²SCAN", "starting_structure": "a calculated one from the Open Quantum Materials Database"}, "values": {"r²SCAN_gap_without_the_coupling_eV": 7.67, "r²SCAN_gap_with_the_coupling_eV": 7.67, "valence_top_at": "zone-boundary point k = (0.5, 0, 0)", "conduction_bottom_at": "Γ", "valence_spin_splitting_meV": 0, "valence_spin_splitting_coefficient_α_eV_Å": 0, "conduction_spin_splitting_meV": 0, "conduction_spin_splitting_coefficient_α_eV_Å": 0}, "ground_state": {"method": "r²SCAN", "program": "our DFT code", "energy_above_hull_meV_per_atom": 0, "magnetic_order": "none"}, "notes_on_the_results": {"notes": ["Without the coupling, neither edge is a threefold level that lies clear of the other bands, so no split-off energy is given.", "The remaining notes are on the crystal's structure and ground state.", "An estimate puts this formula's other structure higher. It rests on a stored DFT result in ABINIT's r²SCAN, shifted by a fit to the scale of our DFT code's r²SCAN. Only the shift depends on a structure that a learned potential relaxed."]}, "run_times": {"this_property": ["Our DFT code, r²SCAN+SOC single point with band energies (20 atoms, 36 k-points, with a search for the band edges over many further k-points): 12 s on 16 vCPUs (AMD EPYC)."]}}